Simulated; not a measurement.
{"formula": "CaCuCrSe3", "space_group": "P2_1/m", "property": "magnetic ground state among collinear orders", "method": {"name": "r²SCAN", "program": "dft", "known_error": "On insulators without a U in our tests, it told rightly whether a magnet has a net moment or is an antiferromagnet in 124 of 135, missed measured ordered moments by 0.4 μB on average, and gave an order to 9 of 22 that really have none. Its competing phases and elements may have used any of our builds. Put on one zero, their energies agreed within 0.13 meV per atom in nine of ten, but about one magnetic run in fifty ended in another state."}, "notes": ["The moments are spins alone, and a site's is that within a sphere whose radius is about 0.4 of its atom's shortest bond.", "A label such as Se1 counts that element's sites, in the structure's order."], "caution": "Some of these results are doubtful; see the notes after them.", "values": {"magnetic_order": "antiferromagnetic", "kind_of_order_is_decided_in_this_method": true, "net_moment_μB_per_formula_unit": 0.0, "site_moments_μB": {"Cr": [2.94, -2.94], "Se1": [0.05, -0.05], "Se2": [0.11, -0.11]}, "list_of_orders": [{"order": "the ground state's order (spins opposed in none of the Cr–Cr pairs at 3.78 Å, none at 6.60 Å and all at 7.07 Å)", "energy_meV_per_magnetic_atom": -2.6}, {"order": "spins opposed in none of the Cr–Cr pairs at 3.78 Å, half at 6.60 Å and all at 7.07 Å", "energy_meV_per_magnetic_atom": -2.6}, {"order": "parallel spins", "energy_meV_per_magnetic_atom": 0}, {"order": "spins opposed in none of the Cr–Cr pairs at 3.78 Å, half at 6.60 Å and none at 7.07 Å", "energy_meV_per_magnetic_atom": 0.2}, {"order": "spins opposed in all of the Cr–Cr pairs at 3.78 Å, half at 6.60 Å and all at 7.07 Å", "energy_meV_per_magnetic_atom": 19.8}]}, "structure": {"cell": {"a": 7.676, "b": 3.832, "c": 8.618, "beta": 104}, "sites": [["Ca", "2e", 0.1946, 0.25, 0.2567], ["Cu", "2e", 0.0769, 0.25, 0.5842], ["Cr", "2e", 0.6682, 0.25, 0.1569], ["Se", "2e", 0.1137, 0.25, 0.8715], ["Se", "2e", 0.5588, 0.25, 0.854], ["Se", "2e", 0.7426, 0.25, 0.4675]], "relaxed_in": "r²SCAN", "starting_structure": "a calculated one from the Open Quantum Materials Database"}, "ground_state": {"method": "r²SCAN", "program": "dft", "energy_above_hull_meV_per_atom": 64}, "notes_on_the_results": {"notes": ["By their coarse meshes of k-points, the list's energies can be several meV off.", "Spins are parallel out to 6.60 Å, and opposed in all of the Cr–Cr pairs at 7.07 Å and in all at 7.26 Å. The spins form (001) layers 2.6 to 5.7 Å apart, two up and two down.", "This is the lowest state found from 11 collinear starts. The list's distances and energies, per Cr, are from rougher runs with fewer k-points, on the structure relaxed from parallel spins. With the full k-points, and relaxed only where that promised a gain, this state lies 2.6 meV per Cr below parallel spins. Relaxing this order promised next to no gain, so its structure is the one to which the parallel start relaxed. The list leaves out further states, from +8.5 up.", "Calculated moments can open a gap as narrow as this crystal's in one that is really a metal, as r²SCAN's do in TaSe₂, though a real gap may also be wider."]}}